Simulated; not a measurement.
{"formula": "HoAsO4", "space_group": "I4_1/amd", "property": "doping limits", "method": {"name": "r²SCAN supercells of the charged native defects, at one k-point, corrected for their size, and set against HSE06's band edges", "program": "VASP 6.6.1, with our DFT code for the band edges and the permittivity, and pydefect 0.10.1 for the correction", "known_error": "Where two crystals' limits differed by 0.75 eV or more, the one with the lower value had reached the higher measured carrier density in 26 of 26 p-type pairs, mostly against three oxides, and 36 of 47 n-type ones, and in wide gaps the limits can be too hopeful by 0.7 eV or more."}, "notes": ["The limits are from vacancies of Ho, As and O; the vacancy of a whole AsO₄ ion; interstitial Ho, As and O; the antisites O on Ho, O on As, Ho on O, As on O, As on Ho and Ho on As. Net charges are in brackets, with any spin. With its electrons paired, each is taken at its usual charges, or, if it has none, at growing charges of both signs, up to one that is too great for it, and beyond 4 only as far as its ions' full charges lead. Unpaired electrons are tried where one of those states has a level for them. A listed state needn't be the defect's stable one anywhere in the gap, and at a high charge may include carriers that the host traps beside it. No molecular ion was calculated as an interstitial. The supercell has 72 atoms, and its images lie 9.9 Å apart. There, at one mean-value k-point, away from Γ, VASP relaxed 90 defect structures with PBEsol, and then, with r²SCAN, each defect's best at each charge that it held. A relaxation stops, often at its first step in the second functional, once it is predicted to gain under 4 meV more in the first or 8 meV in the second, and that gain is counted. One that runs out of steps may have up to 50 meV left. The size correction (after Kumagai and Oba) uses a static permittivity of 8.8 to 10.1 by axis.", "A limit is the Fermi level at which the first of these native defects costs nothing, and says nothing of whether a dopant dissolves or is shallow.", "The remaining notes are on the crystal's structure and ground state.", "Ho is calculated as trivalent, with its 4f electrons held in the core, so their moment and levels are left out. Its PAW file is pslibrary's, regenerated with an added f projector that was set by agreement with VASP.", "The gap in r²SCAN is usually too narrow, but the 4f levels that are left out, above all Pr's and Tb's, can really lie inside a wide gap, and make the real one narrower still."], "caution": "Some of these results are doubtful; see the notes after them.", "structure": {"origin_choice": 2, "cell": {"a": 7.027, "c": 6.264}, "sites": [["Ho", "4a", 0, 0.75, 0.125], ["As", "4b", 0, 0.25, 0.375], ["O", "16h", 0, 0.068, 0.1995]], "relaxed_in": "r²SCAN", "starting_structure": "a calculated one from the Materials Project"}, "values": {"host_band_gap_eV": 6.07, "p_type_limit_above_valence_band_eV": 1.14, "n_type_limit_below_conduction_band_eV": 0.56, "growth_for_these_limits": "the best for each doping", "are_only_lower_bounds": true}, "ground_state": {"method": "r²SCAN", "program": "our DFT code", "energy_above_hull_meV_per_atom": 0, "magnetic_order_without_4f_moments": "none"}, "notes_on_the_results": {"notes": ["Aligned by the mean electrostatic potential, HSE06's valence-band top lies 0.82 eV below r²SCAN's, and its conduction-band bottom 0.44 eV above r²SCAN's, whose gap is 4.81 eV with the supercell's settings. The 4f electrons of Ho are held in the core, so any band edge, level or trapping that they would bring is left out. The chemical potentials are bounded by the crystal's competing phases, calculated in our DFT code with r²SCAN at 0 K, and by O₂ at 1000 K and 1 bar, with free energies from CODATA and the NIST-JANAF tables. Any lower form of its own formula is ignored.", "p-type limit: 1.14 eV, counted from the valence-band top into the gap. With the Fermi level there, the AsO₄ vacancy (3+) and the O vacancy (2+) cost nothing. This is in the growth that favours p-type doping most, with chemical potentials, counted from the elements at 0 K, of −9.23 eV for Ho, −2.28 eV for As and −1.10 eV for O, in equilibrium with O₂ gas at 1000 K and 1 bar.", "In that growth, with the Fermi level at the valence-band top, the formation energies, in the order in which the donors would pin it, are −3.41 eV for the AsO₄ vacancy (3+), −2.28 eV for the O vacancy (2+), −3.61 eV for As on O (5+), −2.84 eV for interstitial As (5+), −1.94 eV for As on O (4+, spin 1/2), −1.37 eV for interstitial Ho (3+), −1.78 eV for interstitial As (4+, spin 1/2), −2.12 eV for Ho on O (5+), −1.25 eV for interstitial As (3+), −1.06 eV for Ho on O (4+, spin 1/2), −0.60 eV for As on O (3+), 0.81 eV for Ho on O (3+), 1.13 eV for As on Ho (2+), 0.67 eV for the O vacancy (+, spin 1/2), 1.53 eV for interstitial As (2+, spin 1/2), 2.29 eV for interstitial Ho (2+, spin 1/2), 2.58 eV for As on O (2+, spin 1/2), 1.82 eV for As on Ho (+, spin 1/2), 4.41 eV for Ho on O (2+, spin 1/2), 7.71 eV for O on As (2+, spin 3/2), 7.98 eV for O on Ho (2+, spin 3/2), 5.00 eV for As on O (+), 7.26 eV for Ho on O (+), 8.61 eV for O on Ho (+, spin 1) and 8.92 eV for O on As (+). Around the AsO₄ vacancy (3+), its 2 nearest Ho (at first 3.13 Å away) move about 0.2 Å outwards, counted from where the ion's middle was.", "n-type limit: 0.56 eV, counted from the conduction-band bottom into the gap. With the Fermi level there, the Ho vacancy (3−) costs nothing. This is in the growth that favours n-type doping most, with chemical potentials, counted from the elements at 0 K, of −6.24 eV for Ho, 0.00 eV for As and −2.42 eV for O, in equilibrium with elemental As and solid Ho₂O₃ from the Materials Project.", "In that growth, with the Fermi level at the conduction-band bottom, the formation energies, in the order in which the acceptors would pin it, are −1.69 eV for the Ho vacancy (3−), −1.01 eV for interstitial O (2−), −1.02 eV for O on Ho (5−), −0.23 eV for Ho on As (2−), 0.44 eV for the As vacancy (5−), 0.90 eV for O on Ho (4−, spin 1/2), 1.84 eV for the As vacancy (4−, spin 1/2), 2.93 eV for O on As (5−), 2.12 eV for As on O (3−), 2.54 eV for Ho on O (3−), 3.74 eV for O on As (4−, spin 1/2), 3.06 eV for O on Ho (3−), 2.40 eV for the Ho vacancy (2−, spin 1/2), 2.43 eV for As on O (2−, spin 1/2), 1.62 eV for interstitial O (−, spin 1/2), 5.43 eV for O on As (3−), 3.69 eV for Ho on O (2−, spin 1/2), 5.47 eV for O on Ho (2−, spin 1/2), 2.87 eV for As on O (−), 3.29 eV for Ho on As (−, spin 1/2), 7.19 eV for O on As (2−, spin 1/2), 4.20 eV for Ho on O (−), 9.06 eV for O on Ho (−) and 10.33 eV for O on As (−). Around the Ho vacancy (3−), its 8 nearest O (at first 2.28 to 2.40 Å away) move by up to 0.2 Å outwards.", "HSE06 often falls short in a gap this wide. DD-RSH-CAM, a hybrid whose exact exchange follows the crystal's screening in r²SCAN, puts the band edges 8.1 eV apart, by our DFT code and without spin–orbit coupling. In oxides that is often 0.5 eV or more too wide. With its edges in place of HSE06's, the same defects would give a p-type limit of 2.53 eV and an n-type limit of 1.22 eV. In our tests on four oxides and nitrides, published n-type limits lay within about 0.2 eV of DD-RSH-CAM's, and three p-type ones between the two hybrids'.", "O on Ho (3+), O on As (3+), As on O (7+) and As on O (6+) are left out, since each doesn't hold that charge here, and takes electrons from the valence band or from distant atoms. O on As (7−) and O on As (6−) are left out, since each doesn't hold that charge here, and gives electrons to the conduction band or to distant atoms. Whether a defect holds a charge was tested only in PBEsol or r²SCAN, so a state that is left out might be held with the Fermi level between r²SCAN's band edge and HSE06's.", "A self-trapped electron in the perfect crystal, which isn't counted here, costs nothing with the Fermi level 0.77 eV below the conduction-band bottom, so by this method it pins the Fermi level there first.", "The remaining notes are on the crystal's structure and ground state.", "Only estimates put some other structures of this formula higher, so one may still be lower. They rest partly on a stored DFT result in our DFT code's r²SCAN+rVV10, shifted by a fit to the scale of our DFT code's r²SCAN, and partly on a structure that a learned potential relaxed, and DFT didn't."]}, "run_times": {"this_property": ["Our DFT code, r²SCAN single point (12 atoms, 4×4×4 k-mesh): 6 s on 4 vCPUs (AMD EPYC).", "Our DFT code, HSE06 single point with band energies (12 atoms, 32 k-points, bands at 2 k-points): 26 s on 16 vCPUs (AMD EPYC).", "Our DFT code, r²SCAN single point with band energies (12 atoms, 5×5×5 k-mesh, bands at 4 k-points): 6 s on 4 vCPUs (AMD EPYC).", "Our DFT code, r²SCAN DFPT Γ-point phonons, permittivity and Born charges with their ground state (12 atoms, 4×4×4 k-mesh, 4×4×4 k-mesh for the field's response in a reduced basis, 8×8×8 k-mesh for the sum of the electric susceptibility): 3.0 min on 16 vCPUs (AMD EPYC).", "pydefect, finite-size charge corrections, 142 runs: 2 to 4 s each on 4 vCPUs, summing to 5.4 min.", "Our DFT code, r²SCAN DFPT permittivity and Born charges with their ground state (12 atoms, 4×4×4 k-mesh, 4×4×4 k-mesh for the field's response in a reduced basis, 8×8×8 k-mesh for the sum of the electric susceptibility): 1.9 min on 4 vCPUs (Intel Xeon 6975P-C).", "Our DFT code, RPA@r²SCAN dielectric matrix at one q-point with its ground state (12 atoms, 4 k-points, 645 empty bands, 150 eV screening cutoff): 8 s on 16 vCPUs (AMD EPYC).", "Our DFT code, DD-RSH-CAM single point (12 atoms, 32 k-points): 15 s on 16 vCPUs (AMD EPYC).", "Our DFT code, DD-RSH-CAM's screened stand-in single point with band energies (12 atoms, 32 k-points, bands at 2 k-points): 29 s on 16 vCPUs (AMD EPYC).", "Its runs, timed or not, include those on the perfect crystal, and any on an element, but not those behind its hull of competing phases."]}}